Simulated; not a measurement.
{"formula": "C14H11IN2S", "space_group": "P-1", "property": "electric field gradients and quadrupole couplings", "method": {"name": "r²SCAN+rVV10", "program": "dft", "known_error": "In our tests on 74 crystals, 83 quadrupole couplings of various elements lay typically 10% from the measured ones, and within 25% four times in five, though small ones can be far off."}, "notes": ["The gradients are for atoms at rest. Vzz is the tensor's principal value of largest size. A coupling is the size of eQVzz/h, for the isotope's tabulated quadrupole moment Q (Stone, IAEA, INDC(NDS)-0833, 2021). A site's number counts its element's sites in the structure's order.", "Spin–orbit coupling is left out, which can move the gradients at and beside I. In our tests it moved some heavy elements' by next to nothing, and Bi's in Bi₂Se₃ by over half.", "Our tests had no ²H, and no ¹⁴N in a molecule. Where water or a CH₃, NH₃ or NH₄ group turns, a measured coupling is an average, and can be far smaller.", "The remaining notes are on the crystal's structure and ground state.", "In a crystal of molecules, the gap in r²SCAN+rVV10 was typically 35 to 45% narrower than by G₀W₀ in our tests."], "caution": "Some of these results are doubtful; see the notes after them.", "values": {"sites": {"C1": {"Vzz_1e21_V_per_m2": 2.97, "asymmetry": 0.17}, "C2": {"Vzz_1e21_V_per_m2": 2.99, "asymmetry": 0.12}, "C3": {"Vzz_1e21_V_per_m2": 2.68, "asymmetry": 0.08}, "C4": {"Vzz_1e21_V_per_m2": 2.94, "asymmetry": 0.13}, "C5": {"Vzz_1e21_V_per_m2": 2.9, "asymmetry": 0.17}, "C6": {"Vzz_1e21_V_per_m2": 2.47, "asymmetry": 0.51}, "C7": {"Vzz_1e21_V_per_m2": 2.94, "asymmetry": 0.14}, "C8": {"Vzz_1e21_V_per_m2": 1.86, "asymmetry": 0.89}, "C9": {"Vzz_1e21_V_per_m2": 2.71, "asymmetry": 0.47}, "C10": {"Vzz_1e21_V_per_m2": 2.47, "asymmetry": 0.4}, "C11": {"Vzz_1e21_V_per_m2": -2.5, "asymmetry": 0.35}, "C12": {"Vzz_1e21_V_per_m2": -2.63, "asymmetry": 0.1}, "C13": {"Vzz_1e21_V_per_m2": -2.5, "asymmetry": 0.76}, "C14": {"Vzz_1e21_V_per_m2": 2.78, "asymmetry": 0.39}, "H1": {"Vzz_1e21_V_per_m2": 2.89, "asymmetry": 0.07, "isotope": "2H", "quadrupole_coupling_size_MHz": 0.2, "highest_NQR_line_MHz": 0.153}, "H2": {"Vzz_1e21_V_per_m2": 2.77, "asymmetry": 0.05, "isotope": "2H", "quadrupole_coupling_size_MHz": 0.191, "highest_NQR_line_MHz": 0.146}, "H3": {"Vzz_1e21_V_per_m2": 2.8, "asymmetry": 0.04, "isotope": "2H", "quadrupole_coupling_size_MHz": 0.194, "highest_NQR_line_MHz": 0.147}, "H4": {"Vzz_1e21_V_per_m2": 2.71, "asymmetry": 0.04, "isotope": "2H", "quadrupole_coupling_size_MHz": 0.188, "highest_NQR_line_MHz": 0.143}, "H5": {"Vzz_1e21_V_per_m2": 2.9, "asymmetry": 0.06, "isotope": "2H", "quadrupole_coupling_size_MHz": 0.2, "highest_NQR_line_MHz": 0.153}, "H6": {"Vzz_1e21_V_per_m2": 2.87, "asymmetry": 0.06, "isotope": "2H", "quadrupole_coupling_size_MHz": 0.199, "highest_NQR_line_MHz": 0.152}, "H7": {"Vzz_1e21_V_per_m2": 2.88, "asymmetry": 0.05, "isotope": "2H", "quadrupole_coupling_size_MHz": 0.199, "highest_NQR_line_MHz": 0.152}, "H8": {"Vzz_1e21_V_per_m2": 2.84, "asymmetry": 0.05, "isotope": "2H", "quadrupole_coupling_size_MHz": 0.196, "highest_NQR_line_MHz": 0.15}, "H9": {"Vzz_1e21_V_per_m2": 2.9, "asymmetry": 0.07, "isotope": "2H", "quadrupole_coupling_size_MHz": 0.2, "highest_NQR_line_MHz": 0.154}, "H10": {"Vzz_1e21_V_per_m2": 2.83, "asymmetry": 0.1, "isotope": "2H", "quadrupole_coupling_size_MHz": 0.196, "highest_NQR_line_MHz": 0.151}, "H11": {"Vzz_1e21_V_per_m2": 2.67, "asymmetry": 0.07, "isotope": "2H", "quadrupole_coupling_size_MHz": 0.184, "highest_NQR_line_MHz": 0.142}, "N1": {"Vzz_1e21_V_per_m2": -6.93, "asymmetry": 0.35, "isotope": "14N", "quadrupole_coupling_size_MHz": 3.43, "highest_NQR_line_MHz": 2.87}, "N2": {"Vzz_1e21_V_per_m2": -3.09, "asymmetry": 0.29, "isotope": "14N", "quadrupole_coupling_size_MHz": 1.53, "highest_NQR_line_MHz": 1.26}, "S": {"Vzz_1e21_V_per_m2": -26.7, "asymmetry": 0.64, "isotope": "33S", "quadrupole_coupling_size_MHz": 44.8, "highest_NQR_line_MHz": 23.9}, "I": {"Vzz_1e21_V_per_m2": 111, "asymmetry": 0.04, "Vzz_axis": "towards a neighbouring C", "isotope": "127I", "quadrupole_coupling_size_MHz": 1845, "highest_NQR_line_MHz": 553}}}, "structure": {"cell": {"a": 7.645, "b": 8.108, "c": 11.041, "alpha": 92, "beta": 95.41, "gamma": 109.53}, "sites": [["C", "2i", 0.0266, 0.2113, 0.3668], ["C", "2i", 0.0185, 0.783, 0.8523], ["C", "2i", 0.0184, 0.7128, 0.2017], ["C", "2i", 0.0797, 0.2902, 0.26], ["C", "2i", 0.1263, 0.943, 0.6393], ["C", "2i", 0.1721, 0.9383, 0.8593], ["C", "2i", 0.2246, 0.017, 0.7513], ["C", "2i", 0.2717, 0.0273, 0.9756], ["C", "2i", 0.2886, 0.9591, 0.0892], ["C", "2i", 0.4056, 0.5701, 0.7218], ["C", "2i", 0.4334, 0.2504, 0.098], ["C", "2i", 0.4414, 0.1177, 0.2896], ["C", "2i", 0.4575, 0.7209, 0.655], ["C", "2i", 0.4611, 0.5844, 0.8447], ["H", "2i", 0.0269, 0.2785, 0.0653], ["H", "2i", 0.0227, 0.4208, 0.7696], ["H", "2i", 0.0399, 0.805, 0.2805], ["H", "2i", 0.0901, 0.2748, 0.8652], ["H", "2i", 0.1043, 0.2701, 0.454], ["H", "2i", 0.17, 1.0053, 0.5566], ["H", "2i", 0.2012, 0.4082, 0.2636], ["H", "2i", 0.3434, 0.1376, 0.757], ["H", "2i", 0.3246, 0.4437, 0.6759], ["H", "2i", 0.3986, -0.0024, 0.3356], ["H", "2i", 0.4258, 0.4695, 0.8974], ["N", "2i", 0.3612, 0.2041, 0.9825], ["N", "2i", 0.391, 0.1048, 0.1673], ["S", "2i", 0.2349, 0.7468, 0.1345], ["I", "2i", 0.3838, 0.6993, 0.4664]], "relaxed_in": "r²SCAN+rVV10", "starting_structure": "a measured one from the Crystallography Open Database"}, "ground_state": {"method": "r²SCAN+rVV10", "program": "dft", "energy_above_hull_meV_per_atom": 249, "magnetic_order": "none"}, "notes_on_the_results": {"notes": ["By Löwdin's projections, I's p orbital along the axis of Vzz holds 1.09 electrons, and the two across it 1.94 each on average. These counts move charge from anions to cations, so they compare only between sites with like neighbours, and to about 0.03 electron. In our tests such counts followed large changes of a gradient, but not always those of about 10%.", "Where the asymmetry is near 1, Vzz's sign and axis say little.", "The remaining notes are on the crystal's structure and ground state.", "Its volume ends 6% smaller than in the measured structure from which it began. The calculation leaves out thermal and zero-point expansion."]}, "run_times": {"this_property": ["r²SCAN+rVV10 single point with electric field gradients (58 atoms, 75 k-points): 23 s on 16 vCPUs (AMD EPYC).", "r²SCAN+rVV10 single point (58 atoms, 75 k-points): 35 s on 16 vCPUs (AMD EPYC).", "Together these used 15 vCPU-minutes."]}}